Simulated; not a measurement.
{"formula": "Sc6RuBi2", "space_group": "P-62m", "property": "orbital make-up of the electronic states", "method": {"name": "r²SCAN, with Löwdin's projections of the states", "program": "our DFT code", "known_error": "In our tests on 61 crystals, our DFT code and VASP agreed within 0.05 eV on a centre and 1 point on a share nine times in ten, but another choice of orbitals often changes a share by 10 to 60% of itself, and typically moves a centre by 0.1 eV, or by 0.3 for an early metal's d and 0.7 for a metal's p."}, "notes": ["Our DFT code projects the states on free atoms' orbitals, made orthogonal by Löwdin's method, and our own script averages over energy, so counts and shares are approximate.", "A shell's centre is the mean energy of the middle 80% of its filled states, over all its element's atoms, and its marks are the means around their 10% and 90% points. Its count includes its share of the bonds, so a formally empty shell has one too.", "Energies are from the Fermi level, and states are counted down to −12 eV, or −17 for Sc 3d, Bi 6s and Bi 6p. A shell may have gaps between its marks, so its centre is a mean and needn't be a level. Weight in a distant band can pull a mark far out, and the centre too.", "Densities of states are of both spins, and are converged to about 5%, except beside narrow peaks and in dips. Those at the Fermi level are averaged over about 0.1 eV, so beside a steep edge they take in its tail.", "The rest of the states lies in shells that aren't named, such as most elements' outer s, or in no orbital, as between the atoms. Most metals' empty p shells aren't projected on, so their neighbours' counts and shares take in part of that weight.", "The d shell of Sc is wide enough to take in part of the neighbours' states, so its weight in the filled states and at the Fermi level can be too high.", "These states are calculated without spin–orbit coupling, which would split Bi 6p."], "caution": "The crystal's structure or ground state is in some doubt; see the notes after the results.", "structure": {"cell": {"a": 7.77, "c": 3.992}, "sites": [["Sc", "3f", 0.3858, 0, 0], ["Sc", "3g", 0.7682, 0, 0.5], ["Ru", "1a", 0, 0, 0], ["Bi", "2d", "1/3", "2/3", 0.5]], "relaxed_in": "r²SCAN", "starting_structure": "a calculated one from the Open Quantum Materials Database"}, "values": {"filled_shells": {"Sc 3d": {"electrons_per_atom": 1.8, "centre_eV": -1.65, "lower_mark_eV": -3.8, "upper_mark_eV": -0.2}, "Ru 4d": {"electrons_per_atom": 7.5, "centre_eV": -2.43, "lower_mark_eV": -3.1, "upper_mark_eV": -1.9}, "Bi 6s": {"electrons_per_atom": 1.7, "centre_eV": -11.58, "lower_mark_eV": -12.0, "upper_mark_eV": -9.8}, "Bi 6p": {"electrons_per_atom": 4.0, "centre_eV": -3.21, "lower_mark_eV": -4.6, "upper_mark_eV": -1.5}}, "states_at_the_fermi_level_per_eV_per_atom": 0.7, "mean_states_per_eV_per_atom_in_ranges_from_the_fermi_level": {"−1.5 to 0 eV": 0.64, "−0.3 to 0 eV": 0.63, "0 to 0.3 eV": 0.96, "0 to 1.5 eV": 1.08}, "shares_at_the_fermi_level_percent": {"Sc 3d": 78, "Ru 4d": 8, "Bi 6p": 2, "the rest": 11}, "states_at_the_fermi_level_per_eV_per_atom_of_its_element": {"Sc 3d": 0.83, "Ru 4d": 0.49, "Bi 6s": 0.005, "Bi 6p": 0.075}}, "ground_state": {"method": "r²SCAN", "program": "our DFT code", "energy_above_hull_meV_per_atom": 3, "magnetic_order": "ferrimagnetic", "kind_of_order_is_decided_in_this_method": false}, "notes_on_the_results": {"notes": ["Within 1.5 eV of the Fermi level the density of states, per eV and atom and averaged over about 0.1 eV, is highest (1.33) at +0.60 eV. Within 1.5 eV of the Fermi level it is lowest (0.22) at the lower end of that range.", "The remaining notes are on the crystal's structure and ground state.", "The magnetic order is undecided, since the lowest states are too close to rank with confidence. DFT often gives a metal weak moments that the real one lacks, so this one's may not be real."]}, "run_times": {"this_property": ["Our DFT code, r²SCAN single point with density of states (9 atoms, 324 k-points, 1,700-point k-mesh for the density of states, spin-polarised): 2.0 min on 16 vCPUs (AMD EPYC)."]}}